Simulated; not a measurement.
{"formula": "Cs2Pa3OsO12", "space_group": "R-3m", "property": "plasma frequency and Fermi velocity", "method": {"name": "r²SCAN", "program": "The DFT code and BoltzTraP2 26.3.1", "known_error": "In our tests on 28 metals, its plasma frequencies missed the measured ones by 13% in the median and were mostly too high, most of all in the magnets Fe and FeSn, at 1.7 and 2.6 times the measured."}, "notes": ["BoltzTraP2 interpolated the bands from 476 irreducible k-points. The sums over the Fermi surface are at 300 K, without spin–orbit coupling, averaged over magnetic domains. The plasma frequency is Drude's, unscreened. All electrons are taken to have one mean free path λ, which isn't calculated. Correlations that make electrons heavier are left out.", "In reality an actinide's 5f bands are much changed by spin–orbit coupling and by correlation, which are left out, so these figures are only a rough guide wherever those bands reach the Fermi level.", "These are the figures of the magnetic order that is given, and can change much with that order.", "The remaining notes are on the crystal's structure and ground state.", "Few compounds of Pa have been made, so a missing competing phase is likelier than usual.", "Without a U, r²SCAN can turn an insulating oxide or halide with moments into a metal.", "The magnetic orders were compared without spin–orbit coupling, which is strong on Os, and can change which is lowest.", "r²SCAN can give a metal moments that are too large, or that the real one lacks, and can choose the wrong order."], "caution": "Some of these results are doubtful; see the notes after them.", "structure": {"cell": {"a": 7.975, "c": 18.932}, "sites": [["Cs", "6c", 0, 0, 0.3778], ["Pa", "9d", 0.5, 0, 0.5], ["Os", "3a", 0, 0, 0], ["O", "18h", 0.1119, 0.8881, 0.9443], ["O", "18h", 0.1277, 0.8723, 0.193]], "relaxed_in": "r²SCAN", "starting_structure": "a calculated one from the Alexandria database"}, "values": {"plasma_frequency_eV": 0.25, "rms_fermi_velocity_1e5_m_per_s": 0.68, "resistivity_times_mean_free_path_1e-16_ohm_m2": 615, "lowest_plasma_frequency_eV": 0.19, "highest_plasma_frequency_eV": 0.27, "resistivity_times_mean_free_path_along_best_axis_1e-16_ohm_m2": 514, "resistivity_times_mean_free_path_along_worst_axis_1e-16_ohm_m2": null, "spin_polarisation_of_current_percent": 100}, "ground_state": {"method": "r²SCAN", "program": "dft", "energy_above_hull_meV_per_atom": 50, "magnetic_order": "ferromagnetic", "kind_of_order_is_decided_in_this_method": false}, "notes_on_the_results": {"notes": ["The plasma frequency is 0.27 eV in the ab plane and 0.19 along c, with a root mean square of 0.25.", "The resistivity times λ is 514 × 10⁻¹⁶ Ω m² in the ab plane and 1000 along c, with a harmonic mean of 615. A product of over 999 isn't given as a value, since it is only rough, and the k-mesh's noise can make it far too low.", "The mean plasma frequency is 0.25 eV for the majority spin and 0.00 eV for the minority spin, which add in squares. In these sums the two spins have 0.10 and 0.00 states per eV and atom. With one relaxation time, the current's spin polarisation is 100%, in favour of the majority spin.", "A plasma frequency under 0.2 eV may be mostly the k-mesh's noise.", "The remaining notes are on the crystal's structure and ground state.", "The magnetic order is undecided, since the lowest states are too close to rank with confidence. The spins lie 7.8 Å or more apart and hardly couple, so they would be paramagnetic at all but the lowest temperatures.", "A distortion to a lower symmetry strains the crystal by up to 0.2% and shifts atoms by up to 0.09 Å, which is averaged out in the structure that is given.", "The ground state's Fermi level lies about 0.3 eV above a gap of about 0.9 eV, with 1 electron between them for every 18 atoms.", "Spin–orbit coupling takes the ground state's density of states at the Fermi level from 0.14 to 0.27 per eV per atom."]}, "run_times": {"this_property": ["r²SCAN single point with band energies, 5 runs (18 atoms, 294 k-points, spin-polarised): from 27 s (bands at 68 k-points) to 1.8 min (bands at 320 k-points) on 16 vCPUs, summing to 4.6 min.", "BoltzTraP2, band interpolation and Boltzmann transport, 3 runs (18 atoms, 5 bands): from 2 s (68 irreducible k-points) to 4 s (476 irreducible k-points) on 4 vCPUs (AMD EPYC), summing to 8 s.", "Together these used 74 vCPU-minutes."]}}